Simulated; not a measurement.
{"formula": "Cs2TlBi", "space_group": "P2_1/m", "property": "effective masses", "method": {"name": "r²SCAN+rVV10 without spin–orbit coupling or phonons, as the bare bands' conductivity masses, averaged over each edge's carriers at 300 K", "program": "The DFT code and BoltzTraP2 26.3.1"}, "notes": ["A carrier's mass is the harmonic mean over directions.", "The distance to the next band is the least at one k-point, among the states within 0.1 eV of the edge.", "Spin–orbit coupling on its heavy atoms can change the masses markedly.", "Coordinates of k are in the reciprocal axes of the conventional cell.", "The remaining notes are on the crystal's structure and ground state.", "The ground state's two gaps alone don't show whether spin–orbit coupling has inverted the bands.", "Without spin–orbit coupling, the gap in r²SCAN+rVV10 of a compound of Pb, Bi or Po can be far wider than the real one, as it is in PbTe and Bi₂Te₃.", "With spin–orbit coupling a gap in r²SCAN+rVV10 is usually too narrow, unless the bands are inverted, so it needn't be nearer the real one than the gap without."], "caution": "Some of these results are doubtful; see the notes after them.", "values": {"electron_mass_mₑ": 0.76, "electron_masses_by_direction_mₑ": {"along b": 0.47, "at 5° from a": 1.0, "at 5° from the normal to the ab plane": 1.2}, "electron_density_of_states_mass_mₑ": 1.4, "effective_density_of_conduction_states_at_300_K_per_cm3": 4.3e+19, "conduction_bottom_at": "near k = (0.29, 0, −0.13)", "distance_to_the_next_conduction_band_eV": 0.11, "hole_mass_mₑ": 1.2, "hole_masses_by_direction_mₑ": {"at 15° from [10−1]": 0.88, "along b": 1.2, "at 7° from [101]": 2.0}, "hole_density_of_states_mass_mₑ": 2.3, "effective_density_of_valence_states_at_300_K_per_cm3": 8.6e+19, "valence_top_at": "near k = (0.2, 0.04, −0.41)", "distance_to_the_next_valence_band_eV": 0.04}, "structure": {"cell": {"a": 7.804, "b": 4.845, "c": 11.15, "beta": 109.35}, "sites": [["Cs", "2e", 0.2188, 0.25, 0.4272], ["Cs", "2e", 0.7275, 0.25, 0.9244], ["Tl", "2e", 0.6496, 0.25, 0.2817], ["Bi", "2e", 0.1539, 0.25, 0.7819]], "relaxed_in": "r²SCAN+rVV10", "starting_structure": "a calculated one from the Alexandria database"}, "ground_state": {"method": "r²SCAN+rVV10", "program": "dft", "energy_above_hull_meV_per_atom": 33, "magnetic_order": "none"}, "notes_on_the_results": {"notes": ["HSE06 puts the conduction bottom at zone-boundary point k = (0.5, 0, −0.5), so the electrons' masses may differ from these.", "Spin–orbit coupling may invert these bands, which would make these masses false.", "The remaining notes are on the crystal's structure and ground state.", "The crystal lies 33 meV per atom above another structure of this formula, one built by analogy with a form of K₂SnBi, in space group Pbcm."], "on_the_method": {"known_error": "Spin–orbit coupling takes much of this crystal's gap, so these masses can be far off, which our tests don't cover."}}, "run_times": {"this_property": ["r²SCAN+rVV10 single point with band energies, 6 runs (8 atoms, 60 k-points): from 9 s (bands at 44 k-points) to 26 s (bands at 257 k-points) on 16 vCPUs, summing to 1.7 min.", "r²SCAN+rVV10 single point with band energies (8 atoms, 60 k-points, bands at 1 k-point): 16 s on 4 vCPUs (Intel Xeon).", "BoltzTraP2, band interpolation and Boltzmann transport (8 atoms, 6 bands, 776 irreducible k-points): 24 s on 4 vCPUs (AMD EPYC).", "Together these used 30 vCPU-minutes."]}}